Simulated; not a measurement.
{"formula": "NbAu4Zn3", "space_group": "P4/mmm", "property": "electric field gradients and quadrupole couplings", "method": {"name": "r²SCAN", "program": "dft", "known_error": "These runs use's own PAW data, which differ from the ground state's."}, "notes": ["The gradients are for atoms at rest. Vzz is the tensor's principal value of largest size. A coupling is the size of eQVzz/h, for the isotope's tabulated quadrupole moment Q (Stone, IAEA, INDC(NDS)-0833, 2021). A site's number counts its element's sites in the structure's order.", "Spin–orbit coupling is left out, which can move the gradients at and beside Au. In our tests it moved some heavy elements' by next to nothing, and Bi's in Bi₂Se₃ by over half."], "caution": "Some of these results are doubtful; see the notes after them.", "structure": {"cell": {"a": 2.99, "c": 14.398}, "sites": [["Nb", "1a", 0, 0, 0], ["Au", "2h", 0.5, 0.5, 0.1373], ["Au", "2h", 0.5, 0.5, 0.3789], ["Zn", "1b", 0, 0, 0.5], ["Zn", "2g", 0, 0, 0.2573]], "relaxed_in": "r²SCAN", "starting_structure": "a calculated one from the Alexandria database"}, "values": {"sites": {"Nb": {"Vzz_1e21_V_per_m2": 5.51, "asymmetry": 0.0, "isotope": "93Nb", "quadrupole_coupling_size_MHz": 42.7, "highest_NQR_line_MHz": 7.11}, "Au1": {"Vzz_1e21_V_per_m2": -2.6, "asymmetry": 0.0, "Vzz_axis": "along c", "isotope": "197Au", "quadrupole_coupling_size_MHz": 34.4, "highest_NQR_line_MHz": 17.2}, "Au2": {"Vzz_1e21_V_per_m2": 7.51, "asymmetry": 0.0, "Vzz_axis": "along c", "isotope": "197Au", "quadrupole_coupling_size_MHz": 99.4, "highest_NQR_line_MHz": 49.7}, "Zn1": {"Vzz_1e21_V_per_m2": -0.93, "asymmetry": 0.0, "isotope": "67Zn", "quadrupole_coupling_size_MHz": 2.73, "highest_NQR_line_MHz": 0.82}, "Zn2": {"Vzz_1e21_V_per_m2": 0.01}}}, "ground_state": {"method": "r²SCAN", "program": "dft", "energy_above_hull_meV_per_atom": 11, "magnetic_order": "none"}, "notes_on_the_results": {"notes": ["At Au1, a coarser mesh of k-points changes the gradient by 8%.", "By Löwdin's projections in the DFT code, Au1's d orbitals hold 9.66 electrons, and dxy + dx²−y² − (dxz + dyz)/2 − dz² is +0.02, with z along the axis of Vzz; Au2's d orbitals hold 9.79 electrons, and dxy + dx²−y² − (dxz + dyz)/2 − dz² is 0.00, with z along the axis of Vzz. These counts move charge from anions to cations, so they compare only between sites with like neighbours, and to about 0.03 electron. A positive imbalance makes Vzz more positive, but uneven p orbitals, which aren't counted, often outweigh it.", "The gradient at Au1 and Au2 is less sure than the known error says. Those of linear gold(I) were 11 to 38% too small, and those of square-planar gold(III) up to 1.9 mm/s off, most of all where the measured one is near zero.", "At Nb, Zn1 and Zn2, a coarser mesh of k-points may change the gradient by up to a quarter, or by 0.04 × 10²¹ V/m² where it is small.", "At Zn2 the asymmetry comes out as 0.00, and 67Zn's coupling and highest NQR line as 0.034 and 0.01 MHz. Only Vzz is given as a value, and it shows only that the gradient is near zero, since in a metal so small a one may be mostly the k-mesh's noise."]}, "run_times": {"this_property": ["r²SCAN single point with electric field gradients (8 atoms, 2,888 k-points): 65 s on 4 vCPUs (Intel Xeon).", "r²SCAN single point with electric field gradients on a coarser k-mesh as a check (8 atoms, 1,350 k-points): 48 s on 4 vCPUs (Intel Xeon).", "r²SCAN single point (8 atoms, 676 k-points): 29 s on 4 vCPUs (AMD EPYC).", "Together these used 9.5 vCPU-minutes."]}}